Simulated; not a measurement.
{"formula": "BaCuMgF7", "space_group": "P2_1/c", "property": "electric field gradients and quadrupole couplings", "method": {"name": "r²SCAN", "program": "dft", "known_error": "In our tests on 74 crystals, none a known magnet or with a U, 83 quadrupole couplings lay typically 10% from the measured ones, but small ones can be far off, and in four salts with nearly degenerate d orbitals Fe's Mössbauer splittings were mostly 1.6 to 3 times too large."}, "notes": ["The gradients are for atoms at rest. Vzz is the tensor's principal value of largest size. A coupling is the size of eQVzz/h, for the isotope's tabulated quadrupole moment Q (Stone, IAEA, INDC(NDS)-0833, 2021). A site's number counts its element's sites in the structure's order.", "The gradients are those of the magnetic state, whose order, uneven filling of the orbitals or slight distortion can give a site a gradient or an asymmetry that the structure's symmetry forbids. Where it makes a site's atoms differ, the largest is given. An NQR line leaves out the hyperfine field of that order, which would split it.", "The remaining notes are on the crystal's structure and ground state.", "r²SCAN can choose the wrong magnetic order, or give one to a crystal that really has none."], "caution": "The crystal's structure or ground state is in some doubt; see the notes after the results.", "structure": {"cell": {"a": 5.483, "b": 9.752, "c": 9.509, "beta": 93.07}, "sites": [["Ba", "4e", 0.2385, 0.1804, -0.0005], ["Cu", "4e", 0.3052, 0.6147, 0.1869], ["Mg", "4e", 0.1976, 0.6041, 0.8108], ["F", "4e", 0.0285, 0.7124, 0.2496], ["F", "4e", 0.1199, 0.5423, 0.6256], ["F", "4e", 0.131, 0.0451, 0.6316], ["F", "4e", 0.2411, 0.6905, 0.0024], ["F", "4e", 0.3818, 0.5454, 0.3649], ["F", "4e", 0.3935, 0.0529, 0.3747], ["F", "4e", 0.4764, 0.7216, 0.7467]], "relaxed_in": "r²SCAN", "starting_structure": "a calculated one from the Materials Project"}, "values": {"sites": {"Ba": {"Vzz_1e21_V_per_m2": 5.72, "asymmetry": 0.78, "isotope": "137Ba", "quadrupole_coupling_size_MHz": 32.6, "highest_NQR_line_MHz": 17.9}, "Cu": {"Vzz_1e21_V_per_m2": -2.05, "asymmetry": 0.08, "Vzz_axis": "towards a neighbouring F", "isotope": "63Cu", "quadrupole_coupling_size_MHz": 10.9, "highest_NQR_line_MHz": 5.46}, "Mg": {"Vzz_1e21_V_per_m2": -1.35, "asymmetry": 0.09, "isotope": "25Mg", "quadrupole_coupling_size_MHz": 6.48, "highest_NQR_line_MHz": 1.94}, "F1": {"Vzz_1e21_V_per_m2": 11.1, "asymmetry": 0.23}, "F2": {"Vzz_1e21_V_per_m2": -2.71, "asymmetry": 0.73}, "F3": {"Vzz_1e21_V_per_m2": 13.3, "asymmetry": 0.3}, "F4": {"Vzz_1e21_V_per_m2": 11.0, "asymmetry": 0.05}, "F5": {"Vzz_1e21_V_per_m2": 15.3, "asymmetry": 0.19}, "F6": {"Vzz_1e21_V_per_m2": 12.6, "asymmetry": 0.42}, "F7": {"Vzz_1e21_V_per_m2": 10.3, "asymmetry": 0.32}}}, "ground_state": {"method": "r²SCAN", "program": "dft", "energy_above_hull_meV_per_atom": 0, "magnetic_order": "antiferromagnetic"}, "notes_on_the_results": {"notes": ["Among the atoms of Cu, Vzz lies along 2 different directions.", "By Löwdin's projections, Cu's d orbitals hold 8.78 electrons, and dxy + dx²−y² − (dxz + dyz)/2 − dz² is −0.02, with z along the axis of Vzz. These counts move charge from anions to cations, so they compare only between sites with like neighbours, and to about 0.03 electron. A positive imbalance makes Vzz more positive, but uneven p orbitals, which aren't counted, often outweigh it.", "The remaining notes are on the crystal's structure and ground state.", "Without a U, the gap in r²SCAN of a compound with moments on an open d shell can be several times too narrow."]}, "run_times": {"this_property": ["r²SCAN single point with electric field gradients (40 atoms, 84 k-points, spin-polarised): 1.9 min on 16 vCPUs (AMD EPYC).", "r²SCAN single point (40 atoms, 84 k-points, spin-polarised): 2.4 min on 16 vCPUs (AMD EPYC).", "Together these used 70 vCPU-minutes."]}}